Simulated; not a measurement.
{"formula": "Co5Ni2Pt", "space_group": "Pmmn", "property": "magnetocrystalline anisotropy and orbital moments", "method": {"name": "r²SCAN with spin–orbit coupling, in the projected form, by second variation, summed by tetrahedra, without the spins' canting", "program": "dft", "known_error": "On 20 ferromagnetic metals in our tests, given their measured structures and orders, it had the measured easy direction for 16 and the anisotropy constant within a factor of two for 10, but another order can reverse its sign. r²SCAN has no unique form for spins that can tilt. On 60 random magnets with small cells, in the DFT code but with smearing, older PAW data and coarser k-meshes, the spin–orbit part in its multicollinear form, which we trust less, differed from the projected form's by a median of 21%, and had the other sign for 6."}, "notes": ["The anisotropy field is 2K/M, the magnetic hardness is √(K/μ₀M²), and the bound on the energy product is for a coercivity as large as that field.", "With so heavy an element, second variation can be a third off a self-consistent result.", "The anisotropy is for 0 K, and includes the dipolar energy. We haven't tested the orbital moments against measurements.", "An element's sites are numbered as they come in the structure.", "The remaining notes are on the crystal's structure and ground state.", "r²SCAN puts the magnetic metals Cr, Fe and Co too low in energy beside many of their compounds, so one that has been made can seem unstable, most of all where that element is among its competing phases.", "r²SCAN can give a metal moments that are too large, or that the real one lacks, and can choose the wrong order."], "structure": {"origin_choice": 2, "cell": {"a": 4.057, "b": 10.174, "c": 4.381}, "sites": [["Co", "2a", 0.25, 0.25, 0.1872], ["Co", "4e", 0.25, 0.005, 0.168], ["Co", "4e", 0.25, 0.618, 0.6646], ["Ni", "4e", 0.25, 0.1218, 0.6684], ["Pt", "2b", 0.25, 0.75, 0.1651]], "relaxed_in": "r²SCAN", "starting_structure": "a calculated one from the Alexandria database"}, "values": {"anisotropy_constant_MJ_per_m3": 0.19, "anisotropy_energy_meV_per_magnetic_atom": 0.015, "easy_axis": "c", "hard_axis": "b", "direction_is_clear_of_the_k_point_error": true, "anisotropy_field_T": 0.33, "magnetic_hardness_parameter": 0.34, "bound_on_the_energy_product_kJ_per_m3": 289, "spin_magnetisation_T": 1.43, "orbital_moments_μB": {"spins along c": {"Co1": 0.088, "Co2": 0.076, "Co3": 0.081, "Ni": 0.025, "Pt": 0.106}, "spins along a": {"Co1": 0.082, "Co2": 0.07, "Co3": 0.069, "Ni": 0.043, "Pt": 0.108}}}, "ground_state": {"method": "r²SCAN", "program": "dft", "energy_above_hull_meV_per_atom": 32, "magnetic_order": "ferromagnetic"}, "notes_on_the_results": {"notes": ["Spin–orbit coupling is added to the collinear state by second variation. In r²SCAN the spin moments within atomic spheres are Co1 2.04, Co2 1.99, Co3 2.00, Ni 0.79, Pt 0.40 μB. The magnetic atoms are taken to be those of Co1, Co2, Co3 and Ni.", "The easiest direction is c. Spins along a cost 0.0152 meV per magnetic atom more, and along b, the hardest, 0.0709. The barrier between the first two is K = 0.188 MJ/m³, to within about 0.076 from the k-points and how they are summed.", "In meV per magnetic atom, the energy along a less that along c is made of +0.0255 from spin–orbit coupling in second variation with smearing, −0.0041 from removing the smearing and −0.0062 from the dipolar fields between the atoms (without a sample's shape). Half the change in each element's spin–orbit energy is Co +0.0373, Ni −0.0402, Pt +0.0216. That splits what two elements cause together equally between them, and would add up to the first part if second order were exact.", "Orbital moments are means over a site's atoms, projected on orthogonalised (Löwdin) atomic orbitals, in second variation, and positive where parallel to the atom's spin.", "The dipolar part is summed over the spin density of the run without spin–orbit coupling. It leaves out each atom's field on itself, taking an atom to be all the points that lie nearest to it. With touching spheres as the atoms, it would be −0.0061 meV per magnetic atom, in place of −0.0062.", "In its projected form, r²SCAN sees the spin density only along the direction that is being tested, so a tilt of the spins away from that direction has no exchange field. Symmetry lets the spins cant when they lie along some of these directions. The projected form leaves out the energy of that canting, which can exceed the whole anisotropy, and reverse its sign.", "The finest k-mesh has 5,400 points. The directions' energies are summed on it by tetrahedra, which have no smearing but converge more slowly with the k-mesh. The density, the spin and orbital moments and the elements' shares have a Gaussian smearing of 0.1 eV. The PAW data and the cutoff, of 627 eV, are the defaults of the DFT code."]}, "run_times": {"this_property": ["r²SCAN single point (16 atoms, 200 k-points, spin-polarised): 55 s on 8 vCPUs (Intel Xeon).", "NumPy and SciPy, dipolar sum over the spin density: 9 s on 8 vCPUs (Intel Xeon).", "r²SCAN single point with force-theorem magnetic anisotropy, continued from the converged state, 2 runs (16 atoms, 200 k-points, spin-polarised): 8.9 min (1,600-point k-mesh for the non-self-consistent bands) and 20 min (5,400-point k-mesh for the non-self-consistent bands) on 8 vCPUs (Intel Xeon).", "Together these used 4.0 vCPU-hours."]}}